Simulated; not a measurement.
{"formula": "LaCrPoO6", "space_group": "P-31c", "property": "magnetic ordering temperature, exchange couplings and magnons", "method": {"name": "r²SCAN linear response, with a classical Monte Carlo", "program": "The DFT code and UppASD 6.0.2", "known_error": "On insulators it came within a fifth of the measured ordering temperature for 10 of 16 in our first test, but within a quarter for only 3 of 11 in a second, where it gave 0.5 to 5 times the measured one."}, "notes": ["These values belong to the calculated collinear order, which may well not be the real one, and another order would have others.", "The spins are turned slightly, with all the electrons free to relax, and the energy is mapped on E = −Σ J e·e over pairs of unit vectors, so a positive J favours parallel spins.", "The response is on a k-mesh of 64 points, with 372 empty bands and a smearing of 0.05 eV.", "The model leaves out anisotropy, which can hold a collinear order against a small gain.", "The Curie–Weiss temperature is much rougher than an ordering temperature, and can have the wrong sign where couplings compete.", "A coupling's neighbours are the number of such pairs that an atom of its first site has, on average.", "With the same couplings, quantum spins S would have mean-field and Curie–Weiss temperatures (S + 1)/S times as large as these classical ones.", "For Cr, Mn, Fe and Ni, r²SCAN's couplings are about 1.1 to 1.7 times too strong (judging by Alaei et al., arXiv:2504.15764). Classical spins order too low, which partly hides that in the temperature.", "The values leave out spin–orbit coupling.", "The remaining notes are on the crystal's structure and ground state.", "Nearly all the compounds of Po from which the hull is built are copies of like elements' compounds, so a missing competing phase is likelier than usual.", "r²SCAN can choose the wrong magnetic order, or give one to a crystal that really has none."], "caution": "Some of these results are doubtful; see the notes after them.", "structure": {"cell": {"a": 5.303, "c": 10.411}, "sites": [["La", "2b", 0, 0, 0], ["Cr", "2c", "1/3", "2/3", 0.25], ["Po", "2d", "2/3", "1/3", 0.25], ["O", "12i", -0.0174, 0.3584, 0.6434]], "relaxed_in": "r²SCAN", "starting_structure": "a guess, made by putting other elements into another crystal's structure, with its cell estimated from like compounds, by learned potentials and a fit to DFT's volumes"}, "values": {"neel_temperature_K": null, "mean_field_temperature_K": null, "curie_weiss_temperature_K": -410, "model_keeps_the_order": false, "magnon_bandwidth_meV": null, "mean_spins_with_what_they_induce_μB": {"Cr": 2.75}, "chief_couplings": [{"pair": "Cr–Cr", "distance_Å": 5.3, "neighbours": 6, "spins": "67% opposed", "J_meV": -17.5}, {"pair": "Cr–Cr", "distance_Å": 6.04, "neighbours": 6, "spins": "67% opposed", "J_meV": 0.06}, {"pair": "Cr–Cr", "distance_Å": 9.18, "neighbours": 6, "spins": "67% opposed", "J_meV": -0.24}]}, "ground_state": {"method": "r²SCAN", "program": "dft", "energy_above_hull_meV_per_atom": 137, "magnetic_order": "antiferromagnetic"}, "notes_on_the_results": {"notes": ["In this calculation it is an insulator.", "All of one atom's couplings add up to: Cr +43.6 meV. In such a sum each counts as positive where it favours this order. The model fades them out between 7 and 14 Å, and each sum is of the faded ones, though the chief couplings are given whole. Pairs that the crystal's symmetry relates have different couplings in this order, which no Heisenberg model on a rigid lattice would give. The couplings are therefore averaged, and then add up to: Cr +35.3 meV. In the model, parallel spins lie 71 meV per spin above this order, with the structure held.", "Cooled in UppASD, the model ends in a spiral or canted state, 8.1 meV per spin below this order. That gain is 31.5% of the cooled state's energy. In that state the Cr–Cr pairs at 5.30 Å that are parallel in this order have a mean cosine of −0.50, and the Cr–Cr pairs at 5.30 Å that are opposed in this order have a mean cosine of −0.50. That is for the averaged couplings. With those that were calculated, a small turn lowers this order's energy markedly, so a canted state or another order may lie lower.", "In a classical Monte Carlo (UppASD) the cooled state orders at 60 K, against 199 K in mean field. Since that state isn't the collinear order that was calculated, neither of its temperatures is given as a value. Couplings from small turns may not hold so far from the calculated order, so they suggest only that turning some spins would lower it. In one direction its order has next to no stiffness, since its layers or chains are hardly coupled or since couplings cancel, and a lone layer or chain of such spins never quite orders. So the Monte Carlo's figure is only an estimate: the temperature at which the order spreads across the finite sample that was simulated, or across one of its layers. Whether and where the real crystal orders would depend on its anisotropy and on quantum fluctuations, which are left out.", "The remaining notes are on the crystal's structure and ground state.", "A non-collinear magnetic order, of which none was calculated, is likely to be lower.", "The ground state's band edges weren't searched for again with spin–orbit coupling, so its gap with that may be too wide.", "Without a U, the gap in r²SCAN of a compound with moments on an open d shell can be several times too narrow."]}, "run_times": {"this_property": ["r²SCAN single point (36 atoms, 36 k-points, spin-polarised, light settings): 30 s on 16 vCPUs (Intel Xeon).", "r²SCAN single point with exchange couplings (36 atoms, 64 k-points, spin-polarised): 24 min on 16 vCPUs (Intel Xeon).", "UppASD, classical Heisenberg Monte Carlo temperature scan with the model's ground state (4 spins and 172 couplings per cell, supercells of some thousands of spins): 91 s on 16 vCPUs (Intel Xeon).", "Together these used 6.9 vCPU-hours."]}}